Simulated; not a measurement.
{"material": "amorphous Ge₁₈Te₄₇S₃₅", "family": "selector and phase-change alloys", "design": {"base": "Te", "second": "Ge", "second_percent": 18, "third": "S", "third_percent": 35, "fourth": null, "fourth_percent": 0}, "nominal_atomic_percent": {"Ge": 18.0, "S": 35.0, "Te": 47.0}, "method": "One cell of this glass, which learned potentials quenched from the melt and DFT then relaxed. One cell's values scatter about the glass's. The melts were cooled under a load, which was chosen to bring six trial glasses near their measured densities. So fast a quench leaves more disorder than a real glass has, and the composition may really crystallise or unmix. VASP then calculated the cells in r²SCAN+rVV10 at one k-point, without spin. A cell counts as relaxed if no force is over 0.15 eV/Å. A learned potential proposes how the ions follow a strain or a field, and directions in which it slides are pinned. That can leave one cell's modulus a fifth too high. The moduli are Voigt's averages, an upper bound. Neighbours are counted within 0.4 Å of the sum of their covalent radii but not across four-membered rings, and their means are over the atoms. The mean bond length averages each kind of bond's median. The formation energy is from the elements' crystals and molecules, whose runs had their own cutoff and k-meshes, with no correction. The electrons' responses are plain r²SCAN's. The spectrum is of independent electrons on a finer mesh, with the empty bands raised by HSE06's shift. Tauc's line is fitted where α is 100,000 to 400,000 per cm. The index is at 1550 nm, from that spectrum alone. The index leaves out the defects' absorption, below the Tauc gap or under 0.25 eV in r²SCAN. A nearly gapless cell's index can be a fifth from the others'.", "check_against_measurements": {"summary": "Against measurements on chalcogenide films and glasses, this method's mean error, and its root-mean-square error in a change, were: density 3% low and 4% (32 cases, and 1 with no value); Young's modulus 14% low and 20% (32 cases); index 7% high and 11% (18 cases); dielectric constant κ 4% high and 24% (8 cases, and 2 with no value); Tauc gap 22% low and 29% (27 cases). Over amorphous materials of all sorts, they were 1% high and 2% for 50 bond lengths, and 1% high and 13% for 53 coordination numbers. Between like materials the Tauc gap did no better than predicting no change. There were too few cases to judge dielectric constant κ. No formation energy or thermal conductivity was compared.", "properties": {"density": {"bar": "met", "least_change_taken_as_resolved": "10%"}, "Young's modulus": {"bar": "missed, with an error in a change of 20%, against a bar of 13% and 44% for predicting no change", "least_change_taken_as_resolved": "22%"}, "refractive index": {"bar": "missed, with an error in a change of 11%, against a bar of 3.5% and 22% for predicting no change", "least_change_taken_as_resolved": "13%"}, "mean bond length": {"bar": "missed, with an error in a change of 2.7% among films, against a bar of 2% and 22% for predicting no change", "least_change_taken_as_resolved": "4%"}, "mean coordination number": {"bar": "missed, with an error in a change of 13% (15% among films), against a bar of 10% and 69% for predicting no change", "least_change_taken_as_resolved": "17%"}}, "failed": {"Tauc gap, between like materials": "an error in a change of 29%, against a bar of 9% and 24% for predicting no change"}}, "caution": "Some of these results are doubtful; see the notes after them.", "doubts": ["Its gap in r²SCAN is under 0.25 eV on the spectrum's finer mesh, and defect levels often inflate such a cell's ε∞, which here is 12.4."], "atoms_in_the_cell": {"Ge": 18, "S": 35, "Te": 47}, "density_g_per_cm3": 4.426, "youngs_modulus_gpa": 18.298, "mean_coordination": 2.46, "mean_bond_length_angstrom": 2.503, "formation_energy_ev_per_atom": -0.088, "refractive_index": 3.705, "tauc_gap_ev": 0.898, "bulk_modulus_gpa": 14.211, "shear_modulus_gpa": 7.118, "electronic_dielectric_constant": 12.424, "hse06_gap_between_levels_at_gamma_ev": 0.602, "failures": [], "structure_from_the_learned_potential": {"cubic_cell_side_angstrom": 14.669, "positions_angstrom": {"Ge": [[1.369, 10.254, 0.93], [0.309, 9.826, 6.563], [4.43, 10.427, 13.834], [0.581, 6.445, 6.187], [10.811, 12.976, 10.443], [12.434, 10.692, 8.582], [14.614, 13.11, 7.206], [0.77, 13.385, 2.249], [10.416, 12.52, 13.334], [1.096, 5.019, 9.325], [2.138, 3.789, 12.692], [5.548, 12.023, 8.893], [2.06, 12.93, 13.755], [14.116, 7.859, 9.143], [6.336, 11.138, 5.571], [6.328, 8.81, 8.031], [13.574, 14.471, 4.209], [3.544, 12.187, 10.9]], "S": [[1.193, 11.748, 5.942], [0.578, 11.276, 13.813], [2.044, 11.607, 2.554], [10.395, 11.478, 8.808], [5.57, 11.945, 3.711], [1.237, 14.546, 0.364], [6.276, 12.948, 7.015], [1.971, 13.588, 11.64], [12.25, 12.335, 12.046], [2.246, 5.836, 7.566], [12.441, 8.974, 10.033], [6.471, 9.823, 14.088], [4.164, 12.58, 14.377], [13.971, 12.227, 9.156], [2.716, 4.092, 10.483], [10.573, 14.166, 0.167], [1.337, 0.106, 7.681], [3.175, 9.067, 0.491], [13.388, 6.557, 7.453], [6.871, 10.374, 9.522], [14.388, 8.984, 1.709], [8.959, 12.998, 11.71], [4.958, 9.589, 6.434], [0.156, 4.967, 4.628], [12.736, 9.97, 6.506], [5.478, 13.312, 10.724], [1.132, 0.007, 4.035], [8.15, 8.067, 7.074], [13.245, 13.059, 2.497], [3.573, 10.146, 11.791], [3.353, 11.641, 8.762], [1.099, 9.197, 8.541], [12.755, 13.749, 6.145], [1.017, 8.342, 5.071], [0.337, 6.611, 10.725]], "Te": [[4.424, 0.603, 2.109], [4.154, 2.492, 5.63], [4.868, 14.482, 4.71], [8.57, 2.812, 13.398], [7.415, 3.223, 2.7], [10.236, 1.727, 2.82], [8.769, 0.022, 8.258], [6.87, 1.184, 0.701], [5.413, 2.428, 9.31], [7.204, 7.137, 11.498], [14.363, 2.819, 12.661], [9.687, 7.032, 13.211], [2.416, 6.133, 13.929], [6.151, 4.811, 7.949], [7.686, 11.37, 1.408], [5.667, 4.265, 12.481], [4.421, 3.593, 3.121], [13.648, 2.411, 0.762], [13.485, 5.929, 13.847], [5.146, 5.811, 0.086], [5.338, 7.878, 2.756], [10.48, 3.861, 7.679], [10.956, 5.319, 11.475], [12.228, 5.027, 1.566], [12.743, 2.246, 3.971], [1.55, 3.109, 1.83], [8.399, 5.284, 0.625], [9.06, 14.632, 4.562], [0.267, 1.128, 9.641], [11.248, 0.601, 9.302], [8.194, 7.655, 2.4], [11.312, 7.516, 2.684], [8.78, 5.462, 9.654], [11.016, 1.42, 13.446], [8.173, 5.492, 4.663], [13.099, 8.599, 14.353], [4.885, 6.04, 4.71], [4.024, 2.111, 13.26], [13.886, 3.395, 8.529], [8.227, 3.054, 6.361], [7.794, 1.655, 10.292], [11.027, 5.715, 4.806], [5.018, 7.035, 9.486], [9.66, 12.172, 3.428], [1.223, 5.718, 2.412], [9.967, 10.444, 0.135], [8.765, 10.112, 5.541]]}}, "structure_relaxed_by_dft": {"cubic_cell_side_angstrom": 14.677, "positions_angstrom": {"Ge": [[1.412, 10.425, 0.912], [0.318, 9.901, 6.484], [4.429, 10.544, 13.709], [0.642, 6.492, 6.108], [10.675, 12.909, 10.344], [12.331, 10.764, 8.388], [14.646, 13.178, 7.187], [0.867, 13.586, 2.183], [10.215, 12.198, 13.209], [1.051, 5.097, 9.312], [2.04, 3.87, 12.727], [5.694, 11.909, 8.939], [2.075, 13.062, 13.668], [14.036, 7.925, 9.016], [6.511, 10.97, 5.673], [6.348, 8.615, 8.155], [13.703, 0.01, 4.189], [3.535, 12.26, 10.792]], "S": [[1.218, 11.837, 5.895], [0.558, 11.434, 13.812], [2.158, 11.818, 2.484], [10.281, 11.558, 8.551], [5.765, 11.91, 3.848], [1.306, 0.049, 0.266], [6.712, 12.725, 7.14], [1.978, 13.697, 11.531], [12.056, 12.039, 11.918], [2.241, 5.932, 7.591], [12.292, 9.019, 9.81], [6.486, 9.988, 13.886], [4.183, 12.706, 14.262], [13.871, 12.265, 9.083], [2.606, 4.094, 10.522], [10.535, 13.766, 0.114], [1.408, 0.087, 7.827], [3.214, 9.229, 0.452], [13.393, 6.623, 7.285], [6.786, 10.153, 9.729], [14.455, 9.178, 1.776], [8.801, 12.851, 11.6], [5.058, 9.467, 6.512], [0.383, 4.973, 4.557], [12.753, 10.067, 6.312], [5.538, 13.273, 10.723], [1.255, 0.194, 3.976], [8.234, 7.871, 7.334], [13.342, 13.301, 2.453], [3.423, 10.238, 11.731], [3.474, 11.704, 8.634], [1.036, 9.283, 8.5], [12.854, 13.986, 6.136], [1.104, 8.413, 5.024], [0.15, 6.665, 10.658]], "Te": [[4.633, 0.584, 2.221], [3.847, 2.383, 5.636], [4.977, 14.482, 4.851], [9.143, 2.628, 13.569], [7.663, 3.315, 2.827], [10.397, 1.208, 2.788], [8.413, 0.613, 8.827], [7.113, 1.161, 0.784], [5.219, 2.227, 9.004], [7.546, 7.013, 11.631], [14.24, 2.964, 12.641], [10.003, 7.154, 12.984], [2.384, 6.255, 13.872], [6.098, 4.636, 8.0], [7.591, 11.26, 1.553], [5.677, 4.29, 12.574], [4.584, 3.561, 3.262], [13.612, 2.516, 0.749], [13.419, 6.126, 13.857], [5.065, 5.861, 0.183], [5.05, 7.77, 2.826], [10.615, 3.748, 7.718], [11.216, 5.354, 11.23], [12.168, 5.083, 1.556], [12.618, 2.374, 3.979], [1.508, 3.241, 1.751], [8.127, 5.397, 0.837], [9.159, 14.329, 4.669], [0.167, 1.199, 9.6], [11.119, 0.631, 9.361], [7.893, 7.631, 2.504], [11.186, 7.579, 2.592], [8.828, 5.14, 9.828], [11.266, 0.878, 13.388], [8.139, 5.424, 4.885], [13.055, 8.764, 14.517], [4.698, 5.968, 4.886], [3.978, 2.204, 13.301], [13.915, 3.453, 8.352], [8.321, 2.854, 6.413], [7.356, 2.101, 10.993], [10.924, 5.82, 4.794], [4.985, 6.866, 9.529], [9.711, 11.85, 3.481], [1.283, 5.863, 2.277], [9.777, 10.178, 0.115], [8.864, 9.78, 5.555]]}}, "notes_on_the_results": {"known_limit": "A later test found that the cells of amorphous Ge₁₈Te₄₇S₃₅ have partly unmixed. On average, Te is 78% of the atoms in a cell's richer half and 23% in the other, where a random mix would give about 55% and 39%. The means over the cells may therefore depend on their size, and needn't be a uniform film's. "}, "run_times": ["melt and quench on a learned NEP in LAMMPS, and an anneal on PET-MAD-S 1.6, 6 runs (100 atoms): 788 to 1,086 s each on 4 vCPUs (AMD EPYC, Intel Xeon).", "r²SCAN+rVV10 relaxation in VASP, 6 runs (100 atoms): 1,037 to 2,011 s each on 16 vCPUs (AMD EPYC, Intel Xeon).", "r²SCAN response to a field in VASP, 2 runs (100 atoms): 2,385 to 6,433 s each on 16 vCPUs (AMD EPYC, Intel Xeon).", "r²SCAN+rVV10 force constants in VASP (100 atoms): 770 s on 16 vCPUs (Intel Xeon).", "r²SCAN+rVV10 elastic constants in VASP, 6 runs (100 atoms): 1,027 to 1,862 s each on 16 vCPUs (AMD EPYC, Intel Xeon).", "HSE06 levels in VASP, 4 runs (100 atoms): 206 to 277 s each on 16 vCPUs (AMD EPYC).", "r²SCAN optical spectrum in VASP, 4 runs (100 atoms): 693 to 864 s each on 16 vCPUs (AMD EPYC).", "r²SCAN response to a field in VASP, with no result, 2 runs: 126 to 176 s each on 16 vCPUs (AMD EPYC)."]}